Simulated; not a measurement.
{"formula": "MnN4H8Cl2", "space_group": "C2/m", "property": "altermagnetism and spin splitting", "method": {"name": "r²SCAN+rVV10", "program": "dft", "known_error": "Its classing of a given order agreed with a second analysis for all 137 antiferromagnets in our tests, so it is as sure as the calculated order and structure."}, "notes": ["The remaining notes are on the crystal's structure and ground state.", "Without a U, the gap in r²SCAN+rVV10 of a compound with moments on an open d shell can be several times too narrow.", "r²SCAN+rVV10 can choose the wrong magnetic order, or give one to a crystal that really has none."], "structure": {"cell": {"a": 8.927, "b": 7.96, "c": 4.25, "beta": 107.17}, "sites": [["Mn", "2a", 0, 0, 0], ["N", "8j", 0.0518, 0.1982, 0.3979], ["H", "8j", 0.0531, 0.3151, 0.2993], ["H", "8j", 0.1607, 0.1749, 0.5547], ["Cl", "4i", 0.2896, 0, 0.0265]], "relaxed_in": "r²SCAN+rVV10", "starting_structure": "a measured one from the Crystallography Open Database"}, "values": {"is_altermagnet": false, "largest_spin_moment_within_a_sphere_μB": 4.26}, "ground_state": {"method": "r²SCAN+rVV10", "program": "dft", "energy_above_hull_meV_per_atom": 145, "magnetic_order": "antiferromagnetic"}, "notes_on_the_results": {"notes": ["In the calculated order, spins are opposed in all of the Mn–Mn pairs at 4.25 Å and in half at 5.98 Å. The real crystal's pattern can be another.", "It isn't an altermagnet, since a translation takes one spin's atoms to the other's, which makes the two spins' bands the same at every k-point. None of the orders that were searched is one."]}}